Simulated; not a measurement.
{"formula": "KEuMnH6", "space_group": "F-43m", "property": "relaxed structure and formation energy", "method": {"name": "r²SCAN", "program": "dft", "known_error": "On compounds other than oxides and halides in our tests, it missed measured formation enthalpies by 0.06 eV per atom and volumes by 1.6% on average. Its competing phases and elements may have used any of our builds. Put on one zero, their energies agreed within 0.13 meV per atom in nine of ten, but about one magnetic run in fifty ended in another state."}, "notes": ["A learned potential took the relaxation's first steps, and DFT finished it. No distortion of lower symmetry was looked for, except any that an order of spins or orbitals brings, so the crystal may be unstable against one.", "The hull is built from a list of measured and predicted phases of these elements, in the same method. Most of those were relaxed by a learned potential and then loosely by DFT, which in a few left the potential's cell as it was.", "In our tests the cohesive energies of 22 transition metals missed by 0.4 eV per atom on average, and a compound carries its elements' errors in proportion.", "The formation energy leaves out zero-point energy, which matters with so much hydrogen.", "Our list of phases has no other structure of this formula, so none was compared.", "r²SCAN can make the volume of a compound of divalent Eu 5% too small.", "r²SCAN can choose the wrong magnetic order, or give one to a crystal that really has none."], "values": {"formation_energy_eV_per_atom": -0.34, "energy_above_hull_meV_per_atom": 31, "cohesive_energy_eV_per_atom": 2.59, "band_gap_eV": 0.13, "gap_is_direct": true, "least_direct_gap_eV": 0.13, "density_g_per_cm3": 3.87, "volume_Å3_per_atom": 12.01, "magnetic_order": "ferrimagnetic", "kind_of_order_is_decided_in_this_method": true, "net_moment_μB_per_formula_unit": 5.0, "dimensions_of_bonding": 3, "is_polar": false, "nearest_neighbours_Å": {"Mn–H": 1.65, "Eu–H": 2.68, "K–H": 2.68}, "neighbours": {"K": "12 H at 2.68 Å [KH₁₂ cuboctahedron]", "Eu": "12 H at 2.68 Å and 4 Mn at 3.27 Å [EuH₁₂ cuboctahedron]", "Mn": "6 H at 1.65 Å, 4 Eu at 3.27 Å and 4 K at 3.27 Å [MnH₆ octahedron]", "H": "1 Mn at 1.65 Å, 2 K at 2.68 Å and 2 Eu at 2.68 Å"}, "shortest_distances_of_other_pairs_Å": {"K–Eu": 3.78}, "lowest_mixture_of_other_formulas": [{"formula": "Eu2MnH6", "space_group": "Fm-3m", "share_of_atoms": 0.5, "formation_energy_eV_per_atom": -0.528, "structure_is_by_analogy": true}, {"formula": "K2MnH6", "space_group": "Fm-3m", "share_of_atoms": 0.5, "formation_energy_eV_per_atom": -0.215, "structure_is_from": "Alexandria"}], "energy_above_that_mixture_meV_per_atom": 31}, "structure": {"cell": {"a": 7.561}, "sites": [["K", "4a", 0, 0, 0], ["Eu", "4b", 0.5, 0.5, 0.5], ["Mn", "4c", 0.25, 0.25, 0.25], ["H", "24g", 0.0314, 0.25, 0.25]], "relaxed_in": "r²SCAN", "before_relaxation": {"source": "a calculated one, made by putting other elements into a structure from the Materials Project or the Crystallography Open Database and relaxing it with the learned potential PET-OMat", "space_group": "F-43m", "cell": {"a": 7.611}, "sites": [["K", "4a", 0, 0, 0], ["Eu", "4b", 0.5, 0.5, 0.5], ["Mn", "4c", 0.25, 0.25, 0.25], ["H", "24g", 0.0304, 0.25, 0.25]]}}, "notes_on_the_results": {"notes": ["Through its 12 H, Eu shares faces with 4 Mn, and corners with 12 Eu. Through its 6 H, Mn shares faces with 4 Eu. That count leaves out K.", "The formation energy is relative to bcc K, distorted bcc Eu (antiferromagnetic in r²SCAN), antiferromagnetic δ-Mn (lower in r²SCAN than its usual form) and H₂ molecules.", "A distortion to a lower symmetry strains the crystal by up to 1.0% and shifts atoms by up to 0.03 Å, which is averaged out in the structure that is given. Before that averaging, Eu has 12 H at 2.66 to 2.71 Å.", "The band gap is direct, at X. Both edges of the gap belong to the majority spin. r²SCAN puts europium's filled 4f states too high, so the real gap may be much wider than r²SCAN's."]}, "run_times": {"relaxation_and_ground_state": ["r²SCAN single point, 6 runs (9 atoms, spin-polarised): from 17 s (5×5×5 k-mesh) to 52 s (9×9×9 k-mesh) on 4 vCPUs (Intel Xeon), summing to 3.1 min.", "r²SCAN single point, 4 runs (spin-polarised, light settings): from 17 s (18 atoms, 256 k-points) to 90 s (36 atoms, 108 k-points) on 16 vCPUs (Intel Xeon), summing to 2.5 min.", "r²SCAN relaxation (9 atoms, 7×7×7 k-mesh, spin-polarised, 4 steps): 57 s on 4 vCPUs (Intel Xeon).", "r²SCAN single point, 8 runs (18 atoms, spin-polarised): from 12 s to 21 s (both of those: 216 k-points, light settings) on 16 vCPUs, summing to 2.1 min.", "r²SCAN single point, 4 runs (9 atoms, spin-polarised): from 12 s (7×7×7 k-mesh, light settings) to 24 s (7×7×7 k-mesh) on 4 vCPUs (Intel Xeon), summing to 66 s.", "r²SCAN relaxation, 4 runs (18 atoms, spin-polarised): from 16 s (96 k-points, 5 steps) to 63 s (200 k-points, 7 steps) on 16 vCPUs, summing to 2.9 min.", "r²SCAN single point with band energies (9 atoms, 7×7×7 k-mesh, bands at 178 k-points, spin-polarised): 17 s on 16 vCPUs (Intel Xeon).", "r²SCAN single point with band energies (9 atoms, 7×7×7 k-mesh, bands at 21 k-points, spin-polarised): 29 s on 4 vCPUs (Intel Xeon).", "Together these used 2.4 vCPU-hours."]}}